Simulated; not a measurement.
{"title": "O• taking H from (*Si)₃CH, on 4H-SiC(000-1), with one H on each top C atom", "sort": "abstraction by a radical", "process": "chemical etching, by neutral molecules or atoms in a vacuum, with no ions, light or solvent", "equation": "(*Si)₃CH + O(g) → (*Si)₃C• + OH(g)", "notation": "A star marks an atom that is bound to the rest of the solid, a dot a dangling bond, and (g) one molecule or atom in the gas.", "surface": "4H-SiC(000-1), with one H on each top C atom.", "molecules": ["O, oxygen atom"], "series": [{"series": "A radical takes an atom from the surface (the surface: 4H-SiC(000-1), with one H on each top C atom; the site: 1; the bond: to H; the atom's end groups: H; the atom's bonds to the solid: 3)", "what_changes": "the etchant", "here": "O"}, {"series": "A radical takes an atom from the surface (the etchant: O; the atom's end groups: H; the atom's bonds to the solid: 3; the kind of bond: an end group's)", "what_changes": "the surface and its site", "here": "4H-SiC(000-1), with one H on each top C atom; site 1; (*Si)₃CH; bond to H"}], "method": {"slab": "The slab was cut from the bulk crystal, with 4 bilayers and an H-capped back. The lowest bilayer and its H are held. For this record DFT relaxed all but the 36 held atoms of the slab's 120 (Si₄₈C₄₈H₂₄), in a periodic cell of 10.65 by 10.65 Å at 120° (0.98 nm²) that is 25 Å high.", "dft": "Plane-wave PAW DFT, with a cutoff of 540 eV (around which the plane waves fade out), the Γ point alone, Gaussian smearing of 0.01 eV and a dipole correction. Each gas is one molecule in a box, at the same cutoff. Structures were converged on r²SCAN+rVV10's own forces, to 0.03 eV/Å unless a doubt says otherwise, by our optimiser, in which a learned potential only chooses the next point. Each energy is then a single point with a search for lower electronic states, magnetic ones included. The values in HSE06-D3(BJ), rev-vdW-DF2 and RPBE are such single points on r²SCAN+rVV10's structures, and not those methods' own minima or saddles. RPBE has no dispersion term, so can put a state that dispersion binds, as it does a large adsorbed molecule, far too high.", "search": "Paths were searched with the potential PET-MAD (PET-MAD-S 1.6, learned from r²SCAN without spin), with D3(BJ) added. From 1 choice of reacting atoms it relaxed 80 poses with the bonds half made, tried to climb from 0 of them to saddles, and drove the bonds from 10 other starts, and found 10 paths, repeats included. 2 of the lowest paths were then tried in DFT. The record gives one that runs downhill from the gas if there is one, and otherwise the lowest, preferring those without side reactions. Each saddle has a negative curvature in DFT, and was followed down on both sides. A lower path, or another reaction altogether, may exist. Any barrier between the gas and the path's start wasn't searched for in DFT. Beside those counts, a second search from 20 new starts, with another learned potential, offered DFT one further path. The lowest product was also sought by a second search, from new starts.", "clusters": "A value “on a cluster” is the slab's in HSE06-D3(BJ), plus the named method's less HSE06-D3(BJ)'s on CH10OSi3, which is cut from each structure around the reacting atoms, with H on its 9 cut bonds. A gas is its own cluster. Those runs are the DFT code's, all-electron and scalar-relativistic, with the functionals in x2c-TZVPPall with added diffuse functions, and with no counterpoise correction. CCSD(T) is on restricted Hartree–Fock orbitals, with a frozen core and frozen natural orbitals, in x2c-TZVPPall, and MP2 adds the step to x2c-QZVPPall with diffuse functions, without extrapolating. Whatever the cluster leaves out, such as most of a molecule's binding by dispersion, stays the hybrid's.", "zero_point_terms": "They are harmonic, from the vibrations of 6 atoms at and around the reacting bonds, with all the others held."}, "known_errors": ["For five abstractions of H from silanes and germane by H or Br atoms in the gas, whose measured activation energies are 0.03 to 0.22 eV, r²SCAN+rVV10 and HSE06-D3(BJ) gave no barrier, and CCSD(T) on r²SCAN+rVV10's paths was 67% too low, so all missed our mark.", "In a random 44 steps with a whole barrier, a harder search from another seed moved that by a mean 0.04 eV (3%), and lowered no highest saddle by over 0.05 eV, but in two it found only a barrier 0.3 or 0.5 eV (5 or 48%) higher. Of eight with a partial or stray path, it lowered one by 1.05 eV (75% of those barriers' mean). Of 11 with no barrier, it gave a saddle in one. ", "Energies are electronic ones, extrapolated to no smearing, with no zero-point, thermal or entropy terms and no spin–orbit coupling. They hold for this slab and coverage, and the slab's size wasn't varied for this case."], "doubts": ["Semilocal DFT spreads an unpaired electron too widely, which usually lowers a radical's barriers, and can remove them.", "Some of these results are doubtful; see the notes after them."], "reacting_bonds": {"mechanism_searched": "The radical takes H from C, and leaves with it.", "site_and_mechanism": "directly", "bonds_to_form": ["O121–H109"], "bonds_to_break": ["C85–H109"]}, "outcome": "One saddle was found on the path. The step's largest rise is from the path's end to the products apart.", "values": [{"quantity": "barrier", "definition": "The energy of the saddle less that of the path's start.", "eV": {"r²SCAN+rVV10": 0.05, "CCSD(T) on a cluster": null, "HSE06-D3(BJ)": 0.01, "rev-vdW-DF2": 0.01, "RPBE": 0.01, "ωB97M-V on a cluster": null}, "agreement": "The slab's 3 methods with dispersion span 0.04 eV.", "zero_point_term_to_add_eV": {"r²SCAN+rVV10": -0.08}}, {"quantity": "saddle's energy from the gas", "definition": "The energy of the saddle less that of the reactants apart. It's negative where the saddle lies below the gas's level.", "eV": {"r²SCAN+rVV10": -0.33, "CCSD(T) on a cluster": null, "HSE06-D3(BJ)": -0.1, "rev-vdW-DF2": -0.63, "RPBE": -0.36, "ωB97M-V on a cluster": null}, "agreement": "The slab's 3 methods with dispersion agree on the sign, and span 0.53 eV, or 161% of r²SCAN+rVV10's value. RPBE, without dispersion, has the same sign as r²SCAN+rVV10.", "zero_point_term_to_add_eV": {"r²SCAN+rVV10": -0.08}}, {"quantity": "reverse barrier", "definition": "The energy of the saddle less that of the path's end.", "eV": {"r²SCAN+rVV10": 0.41, "CCSD(T) on a cluster": null, "HSE06-D3(BJ)": 0.35, "rev-vdW-DF2": 0.35, "RPBE": 0.33, "ωB97M-V on a cluster": null}, "agreement": "The slab's 3 methods with dispersion span 0.06 eV, or 15% of r²SCAN+rVV10's value.", "zero_point_term_to_add_eV": {"r²SCAN+rVV10": -0.06}}, {"quantity": "largest rise", "definition": "Each method's own largest rise from one state to a later one, between the reactants and the products, among the states that it calculated. In r²SCAN+rVV10 it's from the path's end to the products apart.", "eV": {"r²SCAN+rVV10": 0.42, "CCSD(T) on a cluster": null, "HSE06-D3(BJ)": 0.31, "rev-vdW-DF2": 0.65, "RPBE": 0.32, "ωB97M-V on a cluster": null}, "agreement": "The slab's 3 methods with dispersion span 0.34 eV, or 81% of r²SCAN+rVV10's value.", "zero_point_term_to_add_eV": {"r²SCAN+rVV10": -0.05}}, {"quantity": "adsorption energy", "definition": "The energy of the path's start less that of the reactants apart. It's negative where the gas binds, before it reacts. Only places near the reacting sites were searched.", "eV": {"r²SCAN+rVV10": -0.38, "CCSD(T) on a cluster": null, "HSE06-D3(BJ)": -0.11, "rev-vdW-DF2": -0.65, "RPBE": -0.37, "ωB97M-V on a cluster": null}, "agreement": "The slab's 3 methods with dispersion agree on the sign, and span 0.54 eV, or 142% of r²SCAN+rVV10's value. RPBE, without dispersion, has the same sign as r²SCAN+rVV10.", "zero_point_term_to_add_eV": {"r²SCAN+rVV10": 0.0}}, {"quantity": "reaction energy", "definition": "The energy of the products apart less that of the reactants apart. It's negative where the step releases energy. The surface after was relaxed from this path's end, and may not be in its lowest form.", "eV": {"r²SCAN+rVV10": -0.32, "CCSD(T) on a cluster": null, "HSE06-D3(BJ)": -0.14, "rev-vdW-DF2": -0.33, "RPBE": -0.37, "ωB97M-V on a cluster": null}, "agreement": "The slab's 3 methods with dispersion agree on the sign, and span 0.19 eV, or 59% of r²SCAN+rVV10's value. RPBE, without dispersion, has the same sign as r²SCAN+rVV10.", "zero_point_term_to_add_eV": {"r²SCAN+rVV10": -0.07}}, {"quantity": "reaction energy before anything leaves", "definition": "The energy of the path's end less that of the reactants apart.", "eV": {"r²SCAN+rVV10": -0.74, "CCSD(T) on a cluster": null, "HSE06-D3(BJ)": -0.45, "rev-vdW-DF2": -0.99, "RPBE": -0.69, "ωB97M-V on a cluster": null}, "agreement": "The slab's 3 methods with dispersion agree on the sign, and span 0.54 eV, or 73% of r²SCAN+rVV10's value. RPBE, without dispersion, has the same sign as r²SCAN+rVV10.", "zero_point_term_to_add_eV": {"r²SCAN+rVV10": -0.01}}, {"quantity": "desorption energy of what leaves", "definition": "The energy of the products apart less that of the path's end. It includes the surface's relaxation afterwards, and no barrier to it was searched for.", "eV": {"r²SCAN+rVV10": 0.42, "CCSD(T) on a cluster": null, "HSE06-D3(BJ)": 0.31, "rev-vdW-DF2": 0.65, "RPBE": 0.32, "ωB97M-V on a cluster": null}, "agreement": "The slab's 3 methods with dispersion agree on the sign, and span 0.34 eV, or 81% of r²SCAN+rVV10's value. RPBE, without dispersion, has the same sign as r²SCAN+rVV10.", "zero_point_term_to_add_eV": {"r²SCAN+rVV10": -0.05}}], "rate_constants": {"about": "log₁₀ of rates in s⁻¹ over one saddle at one site, by harmonic transition-state theory. Each takes its method's energies, and r²SCAN+rVV10's quantum vibrations of the atoms that the zero-point terms cover, with those under 50 cm⁻¹ raised to that. The spread is that of the methods with dispersion. It isn't the whole error, since tunnelling, other paths, anharmonic motion and the other atoms' entropy are left out. None is given where a barrier is too low for the theory, or from a molecule that the method binds by under 3kT. They haven't been checked against measurements, and aren't rates of growth or etching.", "tables": [{"of": "Backwards from the path's end over the saddle. The molecule can desorb instead, so this doesn't rank gases by how readily they react.", "rates": [{"celsius": 25, "log10_per_second": {"r²SCAN+rVV10": 6.4, "HSE06-D3(BJ)": 7.5, "rev-vdW-DF2": 7.4, "RPBE": 7.8}, "spread_in_decades": 1.1}, {"celsius": 250, "log10_per_second": {"r²SCAN+rVV10": 8.9, "HSE06-D3(BJ)": 9.5, "rev-vdW-DF2": 9.4, "RPBE": 9.7}, "spread_in_decades": 0.6}, {"celsius": 600, "log10_per_second": {"r²SCAN+rVV10": 10.2, "HSE06-D3(BJ)": 10.6, "rev-vdW-DF2": 10.5, "RPBE": 10.7}, "spread_in_decades": 0.4}]}]}, "notes": ["A separate search over sites and conformers found no product of this equation alone that lies more than 0.05 eV below this path's.", "In the potential, 10 of the 10 paths that were found reached the product with no saddle.", "CCSD(T) on a cluster gave no energy for the arriving gas, the path's start, the saddle and the path's end. A closed shell or a doublet on the cluster can't stand for the slab's spin.", "ωB97M-V on a cluster gave no energy for the arriving gas, the path's start, the saddle and the path's end. A closed shell or a doublet on the cluster can't stand for the slab's spin."], "states": {"about": "All of these are r²SCAN+rVV10's, unless a key names another method. An atom's number is its place in the cell, and a bonded neighbour is any atom within about 1.3 times the sum of the covalent radii, which at a saddle can be a mere contact. Energies count from the surface before the step, with any arriving gas far away. An imaginary wavenumber is from DFT's curvature along a direction that the optimiser's model gave, so its size is a lower limit. Stiff vibrations are the harmonic ones above 1300 cm⁻¹, of the atoms around the reacting bonds alone. Atoms' moments are Hirshfeld's. A slab's gap and edges are those of the whole thin slab at its k-points, surface states and underside included, so they aren't the material's own. Where a molecule has no bound empty level, its LUMO is a state of its box. The dipole is the whole cell's, and is positive where its positive end is on top.", "in_order": [{"state": "the surface before the step", "is": "a minimum", "lengths_Å": {"C85–H109": 1.1}, "stiff_vibrations_per_cm": [2989], "bonded_neighbours_Å": {"C85": "H109 1.10, Si82 1.87, Si73 1.87, Si83 1.87", "H109": "C85 1.10"}, "bader_charges_e": {"C85": -2.19, "H109": 0.0}, "gap_eV": {"r²SCAN+rVV10": 2.93, "HSE06-D3(BJ)": 3.51}, "band_edges_from_the_vacuum_eV": {"r²SCAN+rVV10": {"highest_filled": -4.08, "lowest_empty": -1.15}, "HSE06-D3(BJ)": {"highest_filled": -4.45, "lowest_empty": -0.94}}, "dipole_e_Å": 1.14}, {"state": "the arriving gas", "is": "an atom of O", "bonded_neighbours_Å": {"O121": "none"}, "bader_charges_e": {"O121": 0.0}, "moments_muB": {"molecule": 2.0, "O121": 2.0}}, {"state": "the path's start", "is": "a minimum", "energy_eV": -0.38, "lengths_Å": {"O121–H109": 2.03, "C85–H109": 1.11}, "stiff_vibrations_per_cm": [2908], "bonded_neighbours_Å": {"C85": "H109 1.11, Si82 1.87, Si83 1.87, Si73 1.87", "H109": "C85 1.11", "O121": "none"}, "bader_charges_e": {"C85": -2.22, "H109": 0.07, "O121": -0.34}, "moments_muB": {"cell": 2.0, "O121": 1.59}, "gap_eV": {"r²SCAN+rVV10": 0.08, "HSE06-D3(BJ)": 0.3}, "dipole_e_Å": 0.66}, {"state": "the saddle", "is": "a saddle", "energy_eV": -0.33, "lengths_Å": {"O121–H109": 1.58, "C85–H109": 1.15}, "angles_deg": {"C85–H109–O121": 157}, "imaginary_wavenumber_per_cm": 122, "stiff_vibrations_per_cm": [2153], "bonded_neighbours_Å": {"C85": "H109 1.15, Si82 1.86, Si73 1.86, Si83 1.87", "H109": "C85 1.15", "O121": "none"}, "bader_charges_e": {"C85": -2.26, "H109": 0.18, "O121": -0.32}, "moments_muB": {"cell": 2.0, "O121": 1.57, "C85": 0.14}, "gap_eV": {"r²SCAN+rVV10": 0.06, "HSE06-D3(BJ)": 0.54}, "dipole_e_Å": 0.7}, {"state": "the path's end", "is": "a minimum", "energy_eV": -0.74, "lengths_Å": {"O121–H109": 0.98, "C85–H109": 2.26}, "stiff_vibrations_per_cm": [3545], "bonded_neighbours_Å": {"C85": "Si82 1.84, Si73 1.84, Si83 1.85", "H109": "O121 0.98", "O121": "H109 0.98"}, "bader_charges_e": {"C85": -2.32, "H109": 0.54, "O121": -0.74}, "moments_muB": {"cell": -2.0, "O121": -0.78, "C85": -0.56}, "gap_eV": {"r²SCAN+rVV10": 0.11, "HSE06-D3(BJ)": 0.71}, "dipole_e_Å": 0.66}, {"state": "the surface after the step", "is": "a minimum", "bonded_neighbours_Å": {"C85": "Si83 1.84, Si73 1.84, Si82 1.84"}, "bader_charges_e": {"C85": -2.32}, "moments_muB": {"cell": -1.0, "C85": -0.59}, "gap_eV": {"r²SCAN+rVV10": 1.19, "HSE06-D3(BJ)": 1.84}, "band_edges_from_the_vacuum_eV": {"r²SCAN+rVV10": {"highest_filled": -4.18, "lowest_empty": -2.99}, "HSE06-D3(BJ)": {"highest_filled": -4.54, "lowest_empty": -2.71}}, "dipole_e_Å": 1.09}, {"state": "the leaving gas", "is": "a molecule of HO", "lengths_Å": {"O121–H109": 0.97}, "stiff_vibrations_per_cm": [3714], "bonded_neighbours_Å": {"H109": "O121 0.97", "O121": "H109 0.97"}, "bader_charges_e": {"H109": 0.56, "O121": -0.56}, "moments_muB": {"molecule": 1.0, "O121": 0.96}, "homo_lumo_gap_eV": {"r²SCAN+rVV10": 2.34, "HSE06-D3(BJ)": 4.1}}]}, "structures": {"about": "Positions in Å of the reacting groups and the atoms that hold them, with the vacuum along +z. The minima and saddles are r²SCAN+rVV10's. The slab is periodic in its plane, so two bonded atoms may be printed a cell apart.", "the path's start": "Si73 -0.89 4.61 15.05; Si82 -3.55 3.08 15.05; Si83 -3.55 6.15 15.05; C85 -2.67 4.61 15.63; H109 -2.68 4.62 16.74; O121 -1.45 3.74 18.09", "the saddle": "Si73 -0.89 4.62 15.04; Si82 -3.56 3.07 15.04; Si83 -3.56 6.16 15.05; C85 -2.67 4.61 15.60; H109 -2.66 4.59 16.74; O121 -2.17 4.18 18.19", "the path's end": "Si73 -0.87 4.61 15.05; Si82 -3.56 3.06 15.05; Si83 -3.56 6.17 15.04; C85 -2.67 4.62 15.48; H109 -3.58 4.98 17.52; O121 -4.20 5.44 18.11"}, "notes_on_the_results": {"doubts": ["It ends on a hexagonally stacked bilayer, which is one of this polytype's two sorts of terrace.", "In the path's start the gas has no covalent bond to the surface, but has taken 0.3 of an electron from it by Bader's charges, and the gap is only 0.08 eV. Semilocal DFT favours such a transfer, so that state is probably too low.", "The program warned of the electronic state or energy of the path's end (changed order)."]}, "run_times": ["search for the step's paths with the learned potential PET-MAD and D3(BJ) (121 atoms): 467 s on 16 vCPUs (AMD EPYC).", "starts for a second search with the learned potential PET-MAD and D3(BJ) (121 atoms): 230 s on 8 vCPUs (AMD EPYC).", "searches for saddles and their ends with a learned potential, and not DFT (121 atoms): 11 s on one shared H100.", "single points on a second search's paths with the learned potential PET-MAD and D3(BJ) (121 atoms): 27 s on 4 vCPUs (Intel Xeon).", "r²SCAN+rVV10 relaxation, with the learned potential PET-MAD choosing the steps, 5 runs (119 to 121 atoms): 32 to 2,048 s each on 16 vCPUs (AMD EPYC, Intel Xeon).", "r²SCAN+rVV10 single point, with a search for lower electronic states, 8 runs (119 to 121 atoms): 59 to 682 s each on 16 vCPUs (AMD EPYC, AMD EPYC 9755, Intel Xeon).", "r²SCAN+rVV10 relaxation of a molecule in the DFT code, with the learned potential PET-MAD choosing the steps, 2 runs (1 to 2 atoms): 26 to 77 s each on 8 vCPUs (AMD EPYC, Intel Xeon).", "r²SCAN+rVV10 single point of a molecule in the DFT code, with a search for lower electronic states, 2 runs (1 to 2 atoms): 24 to 46 s each on 8 vCPUs (AMD EPYC, Intel Xeon).", "r²SCAN+rVV10 search for saddles and their ends in the DFT code, with the learned potential PET-MAD choosing the steps (121 atoms): 18,663 s on 16 vCPUs (Intel Xeon).", "search for the lowest product with the learned potential PET-MAD and D3(BJ) (121 atoms): 71 s on 16 vCPUs (Intel Xeon).", "first guesses at the step's saddles with the learned potential PET-MAD and D3(BJ) (121 atoms): 432 s on 16 vCPUs (AMD EPYC).", "relaxations with a learned potential, and not DFT (119 atoms): 6 s on one shared H100.", "checks of the proposed structures with the learned potential PET-MAD and D3(BJ) (121 atoms): 36 s on 8 vCPUs (AMD EPYC).", "rev-vdW-DF2 single point of a molecule in the DFT code, with a search for lower electronic states, 2 runs (1 to 2 atoms): 24 to 51 s each on 8 vCPUs (AMD EPYC, Intel Xeon).", "RPBE single point of a molecule in the DFT code, with a search for lower electronic states, 2 runs (1 to 2 atoms): 12 s each on 8 vCPUs (AMD EPYC, Intel Xeon).", "HSE06-D3(BJ) single point of a molecule in the DFT code, with a search for lower electronic states, 2 runs (1 to 2 atoms): 9 to 25 s each on 8 vCPUs (AMD EPYC, Intel Xeon).", "rev-vdW-DF2 single point, with a search for lower electronic states (120 atoms): 82 s on 16 vCPUs (Intel Xeon).", "RPBE single point, with a search for lower electronic states (120 atoms): 26 s on 16 vCPUs (Intel Xeon).", "HSE06-D3(BJ) single point, with a search for lower electronic states (120 atoms): 21 s on one H100.", "rev-vdW-DF2 single points on 4 structures in the DFT code, with a search for lower electronic states (121 atoms): 600 s on 16 vCPUs (AMD EPYC).", "RPBE single points on 4 structures in the DFT code, with a search for lower electronic states (121 atoms): 471 s on 16 vCPUs (Intel Xeon).", "HSE06-D3(BJ) single points on 4 structures in the DFT code, with a search for lower electronic states (121 atoms): 141 s on one H100.", "r²SCAN+rVV10 force constants by finite differences in the DFT code, 5 runs (119 to 121 atoms): 114 to 1,414 s each on 16 vCPUs (AMD EPYC, Intel Xeon).", "r²SCAN+rVV10 force constants by finite differences in the DFT code, 2 runs (1 to 2 atoms): 36 to 125 s each on 8 vCPUs (AMD EPYC, Intel Xeon).", "single points of a molecule or a capped cluster in HSE06-D3(BJ), ωB97M-V, r²SCAN+rVV10, in a triple-zeta basis, in the DFT code, 3 runs (2 to 14 atoms): 5 to 24 s each on 8 vCPUs (Intel Xeon).", "CCSD(T) of a molecule or a capped cluster in a triple-zeta basis, with MP2 in a quadruple-zeta one, in the DFT code, 3 runs (2 to 14 atoms): 6 to 209 s each on 8 vCPUs (Intel Xeon)."]}